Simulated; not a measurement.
{"formula": "Sr3Sn2O7", "space_group": "Cmcm", "property": "a calculation that gave no result", "of": {"calculation": "a search for hops in a learned potential", "settings": {"ion": "O", "by": "interstitial"}}, "method": {"name": "a search for hops in a learned potential, for the crystal as relaxed in r²SCAN", "program": "UPET 0.3.1, and the DFT code"}, "notes": ["The remaining notes are on the crystal's structure and ground state.", "The gap in r²SCAN is typically 20 to 30% too narrow, by our tests."], "structure": {"cell": {"a": 20.539, "b": 5.798, "c": 5.722}, "sites": [["Sr", "4c", 0, 0.2468, 0.25], ["Sr", "8g", 0.1868, 0.2387, 0.25], ["Sn", "8g", 0.0985, 0.7489, 0.25], ["O", "4c", 0, 0.6836, 0.25], ["O", "8e", 0.0843, 0, 0], ["O", "8e", 0.3898, 0, 0], ["O", "8g", 0.197, 0.8036, 0.25]], "relaxed_in": "r²SCAN", "starting_structure": "a calculated one from the Materials Project"}, "ground_state": {"method": "r²SCAN", "program": "dft", "energy_above_hull_meV_per_atom": 1, "magnetic_order": "none"}, "notes_on_the_results": {"notes": ["No barrier is given for interstitial O, since the learned potential PET-MAD lets the extra O bond to another, as a neutral atom would and an ion wouldn't, so it may have missed the ion's own hops. So DFT had no sound path to calculate. The search ran in the learned potential PET-MAD, in a supercell of 96 atoms that repeats every 8.1 Å, with the crystal's lattice held. The interstitial and its saddles were then relaxed again in a cell of 288 atoms (11.6 Å), whose energies are given. The potential has no notion of charge. In PET-MAD the perfect supercell is slightly unstable: relaxed from small random shifts, its atoms end up to 0.22 Å from their sites, and its energy falls by 1.5 meV per atom, or 0.14 eV in all. The hops are those of the distorted supercell, with one of each kind standing for the rest. The interstitial can rest in several forms. Form A is at (0.22, 0.10, 0.62), with 1 O at 1.48 Å. Form B, which is 0.24 eV higher, is at (0.22, 0.63, 0.11), with 1 O at 1.48 Å. Energies are counted from the interstitial's lowest form. The interstitial's lowest hops are one from form A to form B, in which 2 atoms move together, by 1.38 and 1.04 Å, with its saddle at 0.28 eV; one from form B to form B, in which 2 atoms move together, by 1.38 and 1.38 Å, at 0.29 eV; another from form A to form B, in which 2 atoms move together, by 1.38 and 1.04 Å, at 0.30 eV; one from form A to form A, in which 2 atoms move together, by 1.04 and 1.04 Å, at 0.31 eV in the smaller cell; one from form A to form A, in which 2 atoms move, but not in step, by 2.98 and 1.04 Å, at 1.28 eV in the smaller cell. A saddle that is given only for the smaller cell couldn't be followed into the larger. Of 11 candidate hops, 6 were followed to a saddle. As the potential relaxes them, without DFT, the hops that it followed to a saddle cross the crystal along b at 1.28 eV. That figure doesn't count as a value. Every barrier, place, length and energy here, but the perfect crystal's, comes from structures that the learned potential relaxed and DFT didn't. In the supercell the potential has 1.28 eV for the saddle that limits its own easiest path, and on the same structures, with no atom moved, a second potential, PET-OMat, has 1.05 eV."]}, "run_times": {"this_calculation": ["The learned potential PET-MAD, relaxations and nudged elastic bands for an interstitial's hops, then single points of the smaller cell in PET-OMat (97 atoms, at least 6 paths, minima and saddles relaxed again with 289 atoms): 2.1 h on 16 vCPUs (AMD EPYC)."]}}